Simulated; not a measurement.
{"formula": "Sr2AsH", "space_group": "P2_1/c", "property": "band gap", "method": {"name": "HSE06, without phonons or spin–orbit coupling, but for the values that name the coupling", "program": "dft", "known_error": "In our tests on 150 semiconductors to which it gave 1 to 4 eV, HSE06 missed the measured gap by 0.3 eV on average, and was up to about 1 eV too narrow in ionic ones."}, "notes": ["HSE06's band edges were sought on its k-mesh, at points where the ground state's bands lie at or near their edges, and where its own levels pointed to a narrower gap. So a place that symmetry doesn't fix is usually taken from those bands, and is only rough.", "Coordinates of k are in the reciprocal axes of the conventional cell."], "values": {"band_gap_eV": 2.15, "gap_type": "indirect", "valence_top_at": "zone-boundary point k = (0.5, 0, 0)", "conduction_bottom_at": "near k = (0, 0.25, 0)", "least_direct_gap_eV": 2.34, "least_direct_gap_at": "zone-boundary point k = (0.5, 0, 0)", "band_gap_with_spin_orbit_eV": 2.14}, "structure": {"cell": {"a": 7.348, "b": 8.028, "c": 7.164, "beta": 103.19}, "sites": [["Sr", "4e", 0.0716, 0.1221, 0.263], ["Sr", "4e", 0.4145, 0.7401, 0.4844], ["As", "4e", 0.2988, 0.061, 0.69], ["H", "4e", 0.1379, 0.6545, 0.6307]], "relaxed_in": "r²SCAN+rVV10", "starting_structure": "a calculated one from the Alexandria database"}, "ground_state": {"method": "r²SCAN+rVV10", "program": "dft", "energy_above_hull_meV_per_atom": 16, "band_gap_eV": 1.8, "magnetic_order": "none"}, "notes_on_the_results": {"notes": ["The gap with spin–orbit coupling is HSE06's, less the 0.01 eV that the coupling takes from the gap in r²SCAN on this structure."]}, "run_times": {"this_property": ["HSE06 single point with band energies (16 atoms, 24 k-points, bands at 5 k-points): 21 s on 16 vCPUs (AMD EPYC).", "r²SCAN single point (16 atoms, 24 k-points): 10 s on 4 vCPUs (AMD EPYC).", "r²SCAN single point (16 atoms, 90 k-points): 6 s on 16 vCPUs (AMD EPYC).", "r²SCAN single point with band energies, 2 runs (16 atoms, 24 k-points): 8 s (bands at 42 k-points) and 12 s (bands at 82 k-points) on 16 vCPUs (AMD EPYC).", "r²SCAN single point with band energies, 2 runs (16 atoms, 24 k-points): 9 s (bands at 11 k-points) and 12 s (bands at 22 k-points) on 4 vCPUs (AMD EPYC).", "r²SCAN+SOC single point with band energies (16 atoms, 24 k-points, with a search for the band edges over many further k-points): 20 s on 16 vCPUs (AMD EPYC).", "Together these used 20 vCPU-minutes.", "Of these, the runs added for a study of the band edges with spin–orbit coupling (methods run: r²SCAN, r²SCAN+SOC) used 14 vCPU-minutes.", "A calculation may also rest on runs that weren't added for it."]}}